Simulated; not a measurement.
{"formula": "Sc8C3As2", "space_group": "C2/m", "property": "magnetic ground state among collinear orders", "method": {"name": "r²SCAN", "program": "dft", "known_error": "On metals with no moment on V to Ni or in an f shell in our tests, it told rightly whether a magnet has a net moment or is an antiferromagnet in 4 of 7, gave moments to 7 of 18 that have no magnetic order, and made weak magnets' moments several times too large. Its competing phases and elements may have used any of our builds. Put on one zero, their energies agreed within 0.13 meV per atom in nine of ten, but about one magnetic run in fifty ended in another state."}, "notes": ["The moments are spins alone, and a site's is that within a sphere whose radius is about 0.4 of its atom's shortest bond.", "A label such as Sc1 counts that element's sites, in the structure's order.", "The polarisation is averaged over about 0.1 eV."], "caution": "Some of these results are doubtful; see the notes after them.", "values": {"magnetic_order": "ferromagnetic", "kind_of_order_is_decided_in_this_method": false, "net_moment_μB_per_formula_unit": 2.23, "magnetisation_T": 0.1, "site_moments_μB": {"Sc1": 0.11, "Sc2": 0.13, "Sc3": 0.1, "C1": -0.04, "C2": -0.03}, "spin_polarisation_at_fermi_level_percent": 3, "list_of_orders": [{"order": "parallel spins", "energy_meV_per_magnetic_atom": 0}, {"order": "no moments", "energy_meV_per_magnetic_atom": 6.1}]}, "structure": {"cell": {"a": 13.152, "b": 6.803, "c": 5.887, "beta": 107.75}, "sites": [["Sc", "4i", 0.0931, 0, 0.3998], ["Sc", "4i", 0.4073, 0, 0.5998], ["Sc", "8j", 0.1004, 0.2367, 0.8937], ["C", "2a", 0, 0, 0], ["C", "4h", 0, 0.2547, 0.5], ["As", "4i", 0.2562, 0, 0.82]], "relaxed_in": "r²SCAN", "starting_structure": "a calculated one from the Alexandria database"}, "ground_state": {"method": "r²SCAN", "program": "dft", "energy_above_hull_meV_per_atom": 109}, "notes_on_the_results": {"notes": ["By their coarse meshes of k-points, the list's energies can be several meV off.", "The magnetic order is undecided, since a rougher run with opposed spins, which are slight within the atomic spheres, ended near or below parallel spins and wasn't followed up. The values are for the lowest of the other states. DFT often gives a metal weak moments that the real one lacks, so this one's may not be real.", "No state is clearly lower than this one, of those found from eight collinear starts. The list's distances and energies, per Sc, are from rougher runs with fewer k-points, on the structure relaxed from parallel spins. With the two compared states relaxed and with the full k-points, the best other state lies 4.6 meV per Sc higher. One rougher run, whose opposed spins are slight within the atomic spheres, ended 2.5 meV per Sc above parallel spins, and isn't counted among the other states. So parallel spins may lead by less or not at all."]}}